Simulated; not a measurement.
{"formula": "La4AgC", "space_group": "C2/c", "property": "optical response and colour of a metal", "method": {"name": "r²SCAN", "program": "dft", "known_error": "In our tests on 21 metals, its reflectance near 633 nm missed the measured one by 4 percentage points in the median, but by 19 to 28 in copper, TiN and AuAl₂, and in an earlier test by 38 in VN."}, "notes": ["The spectrum is that of independent particles, without local fields or spin–orbit coupling. The free electrons' damping isn't calculated, but taken as 0.1 eV. The transitions between bands are smeared by 0.1 eV, and their lifetimes, which would smooth peaks and dips, are left out.", "A reflectance is a flat surface's at normal incidence, and the colour is that of its mirror reflection in daylight. They and ε are means over polarisations. The film is free-standing and has that mean ε, and the sunlight is AM1.5G. The sphere is far smaller than the wavelength, and a value for a range is a mean over photon energy.", "r²SCAN misplaces the f levels of La, so the transitions from or to them are unreliable.", "The lowest plasmon is taken as the first energy at which ε₁ rises through zero with an ε₂ under 2, or under 5 if that zero is sharp. The strongest peak of energy loss can lie far higher. Over 8 eV ε₁ often grazes zero, so the plasmon can be many eV wide, and another zero could have counted. Its energy hasn't been tested against measurement."], "structure": {"cell": {"a": 8.55, "b": 14.883, "c": 6.513, "beta": 119.66}, "sites": [["La", "8f", 0.1291, 0.2002, 0.128], ["La", "8f", 0.2236, 0.0472, 0.6823], ["Ag", "4e", 0, 0.6174, 0.25], ["C", "4e", 0, 0.0734, 0.25]], "relaxed_in": "r²SCAN", "starting_structure": "a calculated one from the Alexandria database"}, "values": {"unscreened_plasma_energy_of_free_electrons_eV": 1.97, "least_unscreened_plasma_energy_over_polarisations_eV": 1.81, "polarisation_of_plasmon_and_onset": "in the direction in which the crystal conducts best", "lowest_plasmon_eV": 10.59, "interband_onset_eV": null, "reflectance_percent": {"450 nm": 47, "550 nm": 53, "633 nm": 53, "650 nm": 54}, "permittivity_at_633_nm": {"ε1": -3.3, "ε2": 14}, "interband_ε2": {"0.5 eV": 75, "0.75 eV": 50, "1 eV": 34, "1.25 eV": 27, "1.5 eV": 21, "2 eV": 14, "3 eV": 9.4, "5 eV": 4.6}, "plasmonic_quality_−ε1/ε2_at_633_nm": 0.23, "colour_CIELAB": {"L*": 77, "a*": -1, "b*": 5, "C*": 5}, "sunlight_absorbed_by_an_opaque_piece_percent": 42, "daylight_through_a_10_nm_film_percent": 33, "width_of_hyperbolic_range_eV": 0.0, "absorption_of_a_small_sphere_in_water_um2_per_um3": {"400 to 700 nm": 23, "700 to 1350 nm": 6.3}, "mean_interband_ε2_from_800_to_2500_nm": 38}, "ground_state": {"method": "r²SCAN", "program": "dft", "energy_above_hull_meV_per_atom": 80, "magnetic_order": "none"}, "notes_on_the_results": {"notes": ["The free electrons' plasma energy is 1.97 eV (2.1 at 11° from a, 2.0 at 41° from c and 1.8 along b). The plasmon is given for light polarised in the direction in which the crystal conducts best. With the transitions between bands, the lowest plasmon lies at 10.59 eV, where that polarisation's ε₁ rises through zero and ε₂, with the free electrons' part, is 0.78.", "For light polarised in the direction in which the crystal conducts best, the ε₂ of the transitions between bands is already over 1 at 0.3 eV, the lowest energy that is looked at, so no onset is given. A clear window, in which it stays under 1 just above the plasmon, is looked for only where the plasmon lies under 5 eV.", "At 633 nm, depending on the polarisation, the reflectance runs from 49 to 58%, a contrast of 9 points.", "The absorption of a small sphere of it in water has no strong, clear peak between 0.5 and 5 eV, but rises to 86 μm² per μm³ by 5 eV. The sphere's plasmon needs ε₁ near −3.5 and a small ε₂.", "From 5.14 eV to 5.75 eV, ε₁ is negative for one polarisation and positive for another. But to count as hyperbolic it has to be larger in size than ε₂ in both, and no such range is 0.05 eV wide. Within that stretch it comes nearest at 5.32 eV, where ε is −1.6 + 4.9i at 11° from c and 0.53 + 4.5i at 41° from a."]}, "run_times": {"this_property": ["r²SCAN single point with independent-particle optics (12 atoms, 175 k-points, 261 bands, k·p interpolation between the k-points): 3.8 min on 16 vCPUs (Intel Xeon)."]}}